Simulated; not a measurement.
{"formula": "CaZnSn", "space_group": "P6_3mc", "property": "phonon-limited electrical resistivity", "method": {"name": "Harmonic phonons and their coupling to the electrons by linear response in r²SCAN, without spin–orbit coupling, and then the Boltzmann equation, whose result our own script scales to the converged plasma energy", "program": "dft", "known_error": "In our tests it gave 0.35 to 1.6 times the measured resistivities of 37 compounds, and typically 0.85 times."}, "notes": ["The mesh of phonons stands for a supercell 14 Å wide. The electrons' smearing of 0.4 eV, with which the phonons were calculated, can hide a weak charge-density wave. For the sums over the Fermi surface, the phonons and their coupling were interpolated onto a much denser mesh.", "The resistivity that is given without an axis is the inverse of the conductivity's mean over directions, the mean free path is a mean too, and the plasma energy a root mean square.", "In our tests on 20 superconductors, λ in r²SCAN was typically 1.5 times the value inferred from experiment."], "caution": "Some of these results are doubtful; see the notes after them.", "values": {"resistivity_300K_microohm_cm": 38, "resistivity_by_axis_300K_microohm_cm": {"a": 32, "c": 62}, "resistivity_rise_300K_percent_per_K": 0.35, "resistivity_77K_microohm_cm": 6.8, "resistivity_of_8nm_wire_along_best_of_three_axes_300K_microohm_cm": null, "current_weighted_mean_free_path_300K_nm": 34, "drude_lifetime_300K_fs": 47, "electronic_thermal_conductivity_by_wiedemann_franz_300K_W_per_m_K": 19, "plasma_energy_eV": 1.6, "plasma_energy_by_axis_eV": {"a": 1.8, "c": 1.3}, "root_mean_square_fermi_speed_1e6_m_per_s": 0.54, "states_of_both_spins_at_fermi_level_per_eV_per_atom": 0.08, "electron_phonon_coupling_lambda": 0.09, "transport_electron_phonon_coupling": 0.09, "phonon_energy_below_which_half_of_the_transport_coupling_lies_meV": 14, "phonon_energy_below_which_half_of_the_resistivity_at_77K_lies_meV": 12}, "structure": {"cell": {"a": 4.644, "c": 7.579}, "sites": [["Ca", "2a", 0, 0, 0], ["Zn", "2b", "1/3", "2/3", 0.1882], ["Sn", "2b", "1/3", "2/3", 0.7802]], "relaxed_in": "r²SCAN", "starting_structure": "a measured one from the Crystallography Open Database"}, "ground_state": {"method": "r²SCAN", "program": "dft", "energy_above_hull_meV_per_atom": 0, "magnetic_order": "none"}, "notes_on_the_results": {"notes": ["In μΩ cm, the resistivity is 1207 times the transport coupling, λ_tr, over the square of the plasma energy in eV, times 0.97 for how fully 300 K excites the phonons, and times 0.98 for the rest: the current favours the states that scatter least, and the bands change within kT of the Fermi level. The rise with temperature and the value at 77 K are by Ziman's formula, which at 77 K lay 10 to 80% above the full Boltzmann equation in our tests.", "A square wire 8 nm wide along a, the best of three directions at right angles, would have 123 μΩ cm, if its walls scatter every electron diffusely. That isn't converged, so it isn't among the values.", "The mean free path isn't scaled to the converged plasma energy, and its convergence with the mesh for the Fermi surface wasn't checked. With an eighth of the points on the mesh for the Fermi surface, the resistivity comes out 14% lower, and changes by up to 17% along single directions, and the wire's differs by 64%. That is usually mostly the coarser mesh's own error, and no error bar. The full mesh's density of states is within 3% of the converged one. The phonons' own mesh wasn't refined. At q = (0.5, 0, 0) and q = (0.5, 0, 0.5) in the reciprocal axes of the cell that is given, where a distortion would double the primitive cell, the phonons are merely interpolated, so an instability there could be missed."]}, "run_times": {"this_property": ["r²SCAN single point, 2 runs (6 atoms): 7 s (75 k-points) and 17 s (847 k-points) on 4 vCPUs (AMD EPYC).", "r²SCAN relaxation (6 atoms, 320 k-points, 2 steps): 12 s on 4 vCPUs (AMD EPYC).", "r²SCAN DFPT electron–phonon coupling with its ground state, Boltzmann resistivity and Eliashberg equations (6 atoms, 144 k-points, 18-point q-mesh, 3,888-point fine k- and q-mesh): 38 min on 16 vCPUs (AMD EPYC).", "Together these used 10 vCPU-hours."]}}